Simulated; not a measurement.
{"material": "amorphous Zr₀.₇Al₀.₃O₁.₈₅ on Ge", "family": "amorphous insulators on silicon, germanium and other cubic channels", "design": {"channel": "Ge", "host": "Zr", "guest": "Al", "share": 0.3, "nitrogen": 0}, "what": "one periodic stack of amorphous Zr₀.₇Al₀.₃O₁.₈₅ and Ge(001), with two interfaces", "formula": "Al14Zr32Ge88O101", "method": "A stack is periodic, with two abrupt interfaces on Ge(001), and has no native oxide, interlayer, hydrogen or fixed charge. The insulator has just enough extra anions to take the electrons of the faces' cut bonds. The insulator was melted and quenched between the faces by the learned potential PET-MAD, with every mass set to 25 u, under restraints that keep the channel whole, its back bonds free of anions, the anions apart and the film unpolarised. Then r²SCAN relaxed it for up to about eight steps at one k-point, with the channel's inner planes held, and lined up the two sides by the potentials at their atoms. The insulator's edges are medians over 6 cells of the glass alone, which PET-MAD quenched and r²SCAN relaxed. They are from PBE0 with 1/ε∞ of exact exchange, in one snapshot of PET-MAD's zero-point and 300 K vibrations. The channel's edges are HSE06's at r²SCAN's lattice, with the valence edge raised as spin–orbit coupling raises r²SCAN's. The code is our DFT code, but for the channel's lattice and spin–orbit shift and the glass's ε∞, which are VASP's.", "check_against_measurements": {"summary": "This method failed its check, against internal photoemission from one group on 12 channels and photoemission from seven groups on silicon. Between channels, a change in the insulator's conduction edge over the channel's valence edge was 0.68 eV off (root mean square), where 0.5 was allowed and predicting no change gives 0.70. A change of insulator was 0.69 eV off for electrons, against 0.64, and 0.87 for holes, against 0.92. Without silica, both were about twice as far off as predicting no change. Against internal photoemission, the conduction edges of insulators other than silica lay 0.5 eV too low on silicon, on average, and 0.5 eV too high on germanium. Barriers for holes were 0.7 eV too high on average, and Al₂O₃'s and HfO₂'s on silicon 0.9 to 2.3 eV too high. Nine of the alloy channels weren't compared, SiGe among them. The channel's gap, which the barrier for electrons subtracts, is unchecked, as are the density, the permittivity and the bonds.", "properties": {}}, "caveats": ["The potential feels no long-range field, and it sets where the ions near the interface end up, and so the interface's dipole. Melting eight pairs again in r²SCAN moved their mean barriers by up to 0.7 eV, and the standard errors leave that out.", "A stack has a gap if r²SCAN gives it over 0.3 eV at its one k-point. The others are averaged in, and the mean is unsound if they are the majority.", "By our own rule, a cell is partly crystallised if its cations' strongest Bragg peak is over half a perfect crystal's. Glassy ones have 0.15 to 0.4 of it, and some lie between.", "The hybrid's gaps of these glasses can miss those of real films by about 2 eV either way. Silica's is 9.9 eV against a measured 8.9 (Afanas'ev and Stesmans, 2000)."], "this_stack": {"electron_barrier_ev": 1.905, "hole_barrier_ev": 3.506, "r2scan_gap_at_one_k_point_ev": 0.915}, "mean_of_all_stacks": {"electron_barrier_ev": 2.388, "hole_barrier_ev": 3.024, "percent_with_a_gap": 100.0}, "partly_crystallised": false, "strongest_bragg_peak_of_the_cations": 0.317, "mean_atom_of_the_channel_faces": {"bonds_to_insulator_anions": 2.0, "bonds_to_insulator_cations": 0.0, "bonds_along_the_face": 0.0, "share_with_under_four_bonds": 0.0}, "largest_force_left_ev_angstrom": 0.047, "quench_ps": 13.8, "structure_from_learned_potential": {"lattice_angstrom": [[11.361, 0.0, 0.0], [0.0, 11.361, 0.0], [0.0, 0.0, 32.171]], "sites_fractional": [["Ge", 0.9715, 0.9693, 0.4411], ["Ge", 0.2551, 0.2715, 0.4437], ["Ge", 0.9951, 0.4848, 0.4401], ["Ge", 0.2809, 0.7825, 0.4338], ["Ge", 0.488, 0.9989, 0.4441], ["Ge", 0.7886, 0.2744, 0.4424], ["Ge", 0.4672, 0.4811, 0.4452], ["Ge", 0.7589, 0.7624, 0.4456], ["Ge", 0.124, 0.3724, 0.395], ["Ge", 0.3739, 0.134, 0.4], ["Ge", 0.1206, 0.8777, 0.3957], ["Ge", 0.3839, 0.6258, 0.3955], ["Ge", 0.6257, 0.3763, 0.4037], ["Ge", 0.8779, 0.1244, 0.3975], ["Ge", 0.6245, 0.878, 0.4005], ["Ge", 0.8738, 0.6267, 0.4004], ["Ge", 0.0009, 0.2467, 0.3525], ["Ge", 0.2507, 0.0061, 0.3545], ["Ge", 0.9989, 0.7463, 0.3538], ["Ge", 0.2501, 0.5023, 0.3534], ["Ge", 0.5037, 0.253, 0.3557], ["Ge", 0.7479, 0.0014, 0.3547], ["Ge", 0.5062, 0.7537, 0.3533], ["Ge", 0.7474, 0.5015, 0.3562], ["Ge", 0.125, 0.125, 0.309], ["Ge", 0.375, 0.375, 0.309], ["Ge", 0.125, 0.625, 0.309], ["Ge", 0.375, 0.875, 0.309], ["Ge", 0.625, 0.125, 0.309], ["Ge", 0.875, 0.375, 0.309], ["Ge", 0.625, 0.625, 0.309], ["Ge", 0.875, 0.875, 0.309], ["Ge", 0.0, 0.0, 0.2649], ["Ge", 0.25, 0.25, 0.2649], ["Ge", 0.0, 0.5, 0.2649], ["Ge", 0.25, 0.75, 0.2649], ["Ge", 0.5, 0.0, 0.2649], ["Ge", 0.75, 0.25, 0.2649], ["Ge", 0.5, 0.5, 0.2649], ["Ge", 0.75, 0.75, 0.2649], ["Ge", 0.125, 0.375, 0.2207], ["Ge", 0.375, 0.125, 0.2207], ["Ge", 0.125, 0.875, 0.2207], ["Ge", 0.375, 0.625, 0.2207], ["Ge", 0.625, 0.375, 0.2207], ["Ge", 0.875, 0.125, 0.2207], ["Ge", 0.625, 0.875, 0.2207], ["Ge", 0.875, 0.625, 0.2207], ["Ge", 0.0, 0.25, 0.1766], ["Ge", 0.25, 0.0, 0.1766], ["Ge", 0.0, 0.75, 0.1766], ["Ge", 0.25, 0.5, 0.1766], ["Ge", 0.5, 0.25, 0.1766], ["Ge", 0.75, 0.0, 0.1766], ["Ge", 0.5, 0.75, 0.1766], ["Ge", 0.75, 0.5, 0.1766], ["Ge", 0.125, 0.125, 0.1324], ["Ge", 0.375, 0.375, 0.1324], ["Ge", 0.125, 0.625, 0.1324], ["Ge", 0.375, 0.875, 0.1324], ["Ge", 0.625, 0.125, 0.1324], ["Ge", 0.875, 0.375, 0.1324], ["Ge", 0.625, 0.625, 0.1324], ["Ge", 0.875, 0.875, 0.1324], ["Ge", 0.9978, 0.0025, 0.0904], ["Ge", 0.259, 0.2473, 0.0864], ["Ge", 0.0082, 0.495, 0.0853], ["Ge", 0.2565, 0.7449, 0.0876], ["Ge", 0.5077, 0.9947, 0.086], ["Ge", 0.7556, 0.2465, 0.0869], ["Ge", 0.5026, 0.499, 0.0884], ["Ge", 0.7598, 0.7431, 0.0884], ["Ge", 0.1531, 0.3865, 0.0397], ["Ge", 0.3847, 0.119, 0.0414], ["Ge", 0.1266, 0.878, 0.0512], ["Ge", 0.388, 0.6262, 0.0416], ["Ge", 0.6351, 0.3792, 0.0459], ["Ge", 0.8851, 0.1246, 0.0421], ["Ge", 0.6497, 0.8756, 0.0435], ["Ge", 0.8823, 0.6201, 0.042], ["Ge", 0.0399, 0.2349, 0.0043], ["Ge", 0.2252, 0.0113, 0.0041], ["Ge", 0.0071, 0.7616, 0.0052], ["Ge", 0.3135, 0.4829, 0.9884], ["Ge", 0.5112, 0.2582, 0.0023], ["Ge", 0.8006, 0.9683, 0.9955], ["Ge", 0.5408, 0.734, 0.0024], ["Ge", 0.7349, 0.5171, 0.9975], ["O", 0.5952, 0.3621, 0.6035], ["O", 0.0994, 0.6619, 0.7281], ["O", 0.8719, 0.4075, 0.5908], ["O", 0.4743, 0.0889, 0.7674], ["O", 0.1966, 0.2194, 0.4899], ["O", 0.4098, 0.3611, 0.9802], ["O", 0.7323, 0.4417, 0.8203], ["O", 0.7814, 0.4535, 0.9509], ["O", 0.1179, 0.9884, 0.7821], ["O", 0.2145, 0.2751, 0.6924], ["O", 0.374, 0.3095, 0.8872], ["Zr", 0.2286, 0.729, 0.6776], ["Zr", 0.8692, 0.1932, 0.5813], ["O", 0.832, 0.9007, 0.6572], ["O", 0.0169, 0.2361, 0.7714], ["Zr", 0.585, 0.1857, 0.6152], ["O", 0.5664, 0.1147, 0.6769], ["Zr", 0.3074, 0.0117, 0.7581], ["O", 0.5461, 0.8028, 0.6408], ["Zr", 0.7047, 0.5472, 0.7101], ["O", 0.9959, 0.2945, 0.9564], ["O", 0.639, 0.0812, 0.8678], ["O", 0.0505, 0.0199, 0.484], ["Zr", 0.3886, 0.9116, 0.926], ["O", 0.2377, 0.848, 0.7323], ["Zr", 0.0675, 0.9578, 0.8488], ["O", 0.2798, 0.7756, 0.8986], ["Al", 0.027, 0.4024, 0.5801], ["Zr", 0.1048, 0.1155, 0.5302], ["O", 0.4652, 0.8857, 0.8682], ["O", 0.442, 0.1314, 0.8438], ["O", 0.3136, 0.4894, 0.5604], ["Zr", 0.435, 0.4825, 0.888], ["Al", 0.6228, 0.1707, 0.512], ["O", 0.5214, 0.6406, 0.8639], ["O", 0.2088, 0.1121, 0.6259], ["O", 0.7559, 0.6755, 0.5987], ["O", 0.2142, 0.0472, 0.8603], ["O", 0.784, 0.682, 0.8095], ["O", 0.8993, 0.0203, 0.8155], ["Zr", 0.3617, 0.7563, 0.8413], ["Al", 0.3441, 0.5138, 0.8003], ["O", 0.3324, 0.5337, 0.9366], ["O", 0.0097, 0.3837, 0.7023], ["O", 0.8559, 0.5266, 0.7443], ["O", 0.9801, 0.568, 0.8168], ["O", 0.8183, 0.1493, 0.7236], ["O", 0.2087, 0.4492, 0.7841], ["O", 0.0756, 0.618, 0.8888], ["O", 0.6886, 0.6965, 0.4874], ["O", 0.1238, 0.591, 0.6523], ["Zr", 0.5231, 0.1995, 0.9013], ["O", 0.2667, 0.0255, 0.5489], ["O", 0.6825, 0.1487, 0.5632], ["O", 0.311, 0.043, 0.6977], ["Zr", 0.925, 0.7017, 0.8637], ["Zr", 0.4766, 0.4007, 0.5544], ["O", 0.6891, 0.0101, 0.7806], ["O", 0.4647, 0.0387, 0.6089], ["Zr", 0.7216, 0.5046, 0.6071], ["Al", 0.1443, 0.2488, 0.645], ["O", 0.4601, 0.4225, 0.8152], ["O", 0.371, 0.8971, 0.4613], ["Al", 0.4726, 0.6635, 0.6513], ["O", 0.1373, 0.3086, 0.8621], ["Zr", 0.3304, 0.8465, 0.5298], ["Zr", 0.1075, 0.4844, 0.8492], ["O", 0.0301, 0.8327, 0.8933], ["O", 0.623, 0.2966, 0.7564], ["Zr", 0.514, 0.7473, 0.7499], ["Zr", 0.2833, 0.2, 0.8451], ["Al", 0.3347, 0.1079, 0.5904], ["O", 0.0458, 0.0507, 0.6972], ["O", 0.3407, 0.3964, 0.4596], ["O", 0.5886, 0.386, 0.8925], ["O", 0.7572, 0.1952, 0.4871], ["O", 0.946, 0.4204, 0.8766], ["Zr", 0.9882, 0.2559, 0.8983], ["Zr", 0.7288, 0.7653, 0.6501], ["Zr", 0.9626, 0.0787, 0.7583], ["Zr", 0.7638, 0.4265, 0.8909], ["O", 0.246, 0.7334, 0.4842], ["O", 0.9251, 0.8858, 0.7404], ["Al", 0.9595, 0.9176, 0.6856], ["O", 0.7648, 0.1931, 0.6348], ["O", 0.3348, 0.6164, 0.6322], ["Zr", 0.1576, 0.3105, 0.7471], ["Al", 0.1863, 0.9907, 0.666], ["O", 0.7662, 0.0132, 0.9445], ["Al", 0.8359, 0.5388, 0.7974], ["O", 0.4796, 0.5477, 0.4945], ["O", 0.8114, 0.2358, 0.8902], ["O", 0.3966, 0.8878, 0.794], ["O", 0.6718, 0.727, 0.7151], ["Zr", 0.9917, 0.5572, 0.6949], ["O", 0.289, 0.5488, 0.8515], ["Zr", 0.7966, 0.8661, 0.7944], ["Zr", 0.102, 0.8004, 0.7685], ["O", 0.8688, 0.8666, 0.4622], ["Zr", 0.5361, 0.9922, 0.8201], ["O", 0.0898, 0.855, 0.6656], ["O", 0.4119, 0.2428, 0.5848], ["O", 0.2575, 0.1886, 0.7809], ["O", 0.5922, 0.5447, 0.7574], ["Zr", 0.2027, 0.5889, 0.5236], ["O", 0.6011, 0.5432, 0.5595], ["O", 0.1905, 0.7894, 0.8214], ["O", 0.8919, 0.381, 0.4607], ["O", 0.233, 0.7348, 0.5591], ["O", 0.386, 0.6554, 0.7857], ["O", 0.5931, 0.2161, 0.9589], ["O", 0.6108, 0.8062, 0.8063], ["O", 0.9884, 0.227, 0.6355], ["O", 0.9064, 0.8603, 0.98], ["Zr", 0.7997, 0.0396, 0.8865], ["Al", 0.6636, 0.7064, 0.8504], ["Zr", 0.8677, 0.2706, 0.6795], ["O", 0.48, 0.7706, 0.5343], ["O", 0.0201, 0.2721, 0.5499], ["O", 0.085, 0.5369, 0.4803], ["O", 0.9829, 0.0769, 0.8874], ["O", 0.1, 0.6992, 0.9682], ["O", 0.1549, 0.3771, 0.6145], ["O", 0.1321, 0.1226, 0.9833], ["O", 0.8467, 0.6317, 0.6718], ["O", 0.5407, 0.0534, 0.4909], ["Al", 0.5739, 0.6532, 0.5204], ["O", 0.628, 0.6211, 0.9787], ["Al", 0.1396, 0.739, 0.9182], ["O", 0.5399, 0.3011, 0.5113], ["O", 0.7753, 0.8539, 0.8614], ["Al", 0.5989, 0.4165, 0.7904], ["O", 0.7639, 0.4106, 0.6716], ["O", 0.4064, 0.6937, 0.7006], ["Zr", 0.4574, 0.951, 0.6658], ["O", 0.6021, 0.5758, 0.6543], ["O", 0.4212, 0.0808, 0.9275], ["O", 0.9619, 0.0609, 0.5651], ["O", 0.9682, 0.8117, 0.8152], ["Al", 0.2173, 0.5257, 0.6098], ["O", 0.5159, 0.9044, 0.7217], ["O", 0.241, 0.9211, 0.9605], ["O", 0.092, 0.5408, 0.5691], ["O", 0.7709, 0.6181, 0.8827], ["O", 0.2994, 0.8765, 0.6473], ["Zr", 0.6239, 0.1339, 0.7372], ["O", 0.4946, 0.8183, 0.9602]]}, "structure_after_r2scan": {"lattice_angstrom": [[11.361, 0.0, 0.0], [0.0, 11.361, 0.0], [0.0, 0.0, 32.171]], "sites_fractional": [["Ge", 0.9652, 0.9649, 0.4398], ["Ge", 0.2477, 0.2695, 0.4423], ["Ge", 0.9876, 0.4847, 0.4377], ["Ge", 0.2755, 0.782, 0.4317], ["Ge", 0.4824, 0.9964, 0.4408], ["Ge", 0.7845, 0.275, 0.4455], ["Ge", 0.4583, 0.4795, 0.4436], ["Ge", 0.7512, 0.7619, 0.4441], ["Ge", 0.1186, 0.3719, 0.3942], ["Ge", 0.3682, 0.1333, 0.3993], ["Ge", 0.1155, 0.8764, 0.3948], ["Ge", 0.3791, 0.6257, 0.3945], ["Ge", 0.6212, 0.3732, 0.4049], ["Ge", 0.8727, 0.1251, 0.3991], ["Ge", 0.6203, 0.8768, 0.399], ["Ge", 0.8678, 0.6271, 0.3998], ["Ge", 0.9972, 0.2442, 0.352], ["Ge", 0.2478, 0.0039, 0.3535], ["Ge", 0.9957, 0.744, 0.3527], ["Ge", 0.2472, 0.5002, 0.3524], ["Ge", 0.5014, 0.2513, 0.3551], ["Ge", 0.7466, 0.0011, 0.3541], ["Ge", 0.5039, 0.7517, 0.3521], ["Ge", 0.7441, 0.4983, 0.3558], ["Ge", 0.125, 0.125, 0.309], ["Ge", 0.375, 0.375, 0.309], ["Ge", 0.125, 0.625, 0.309], ["Ge", 0.375, 0.875, 0.309], ["Ge", 0.625, 0.125, 0.309], ["Ge", 0.875, 0.375, 0.309], ["Ge", 0.625, 0.625, 0.309], ["Ge", 0.875, 0.875, 0.309], ["Ge", 0.0, 0.0, 0.2649], ["Ge", 0.25, 0.25, 0.2649], ["Ge", 0.0, 0.5, 0.2649], ["Ge", 0.25, 0.75, 0.2649], ["Ge", 0.5, 0.0, 0.2649], ["Ge", 0.75, 0.25, 0.2649], ["Ge", 0.5, 0.5, 0.2649], ["Ge", 0.75, 0.75, 0.2649], ["Ge", 0.125, 0.375, 0.2207], ["Ge", 0.375, 0.125, 0.2207], ["Ge", 0.125, 0.875, 0.2207], ["Ge", 0.375, 0.625, 0.2207], ["Ge", 0.625, 0.375, 0.2207], ["Ge", 0.875, 0.125, 0.2207], ["Ge", 0.625, 0.875, 0.2207], ["Ge", 0.875, 0.625, 0.2207], ["Ge", 0.0, 0.25, 0.1766], ["Ge", 0.25, 0.0, 0.1766], ["Ge", 0.0, 0.75, 0.1766], ["Ge", 0.25, 0.5, 0.1766], ["Ge", 0.5, 0.25, 0.1766], ["Ge", 0.75, 0.0, 0.1766], ["Ge", 0.5, 0.75, 0.1766], ["Ge", 0.75, 0.5, 0.1766], ["Ge", 0.125, 0.125, 0.1324], ["Ge", 0.375, 0.375, 0.1324], ["Ge", 0.125, 0.625, 0.1324], ["Ge", 0.375, 0.875, 0.1324], ["Ge", 0.625, 0.125, 0.1324], ["Ge", 0.875, 0.375, 0.1324], ["Ge", 0.625, 0.625, 0.1324], ["Ge", 0.875, 0.875, 0.1324], ["Ge", 0.9946, 0.004, 0.0905], ["Ge", 0.2555, 0.2497, 0.0861], ["Ge", 0.005, 0.4967, 0.0858], ["Ge", 0.2526, 0.7467, 0.0883], ["Ge", 0.5045, 0.9963, 0.0873], ["Ge", 0.7523, 0.2485, 0.0873], ["Ge", 0.5004, 0.4999, 0.0884], ["Ge", 0.7568, 0.7451, 0.0884], ["Ge", 0.1425, 0.3857, 0.0391], ["Ge", 0.38, 0.1173, 0.0421], ["Ge", 0.1208, 0.8769, 0.0511], ["Ge", 0.3818, 0.6274, 0.0421], ["Ge", 0.6288, 0.3771, 0.045], ["Ge", 0.8784, 0.1258, 0.0416], ["Ge", 0.6409, 0.8764, 0.0443], ["Ge", 0.8774, 0.6199, 0.0417], ["Ge", 0.0316, 0.2338, 0.0034], ["Ge", 0.2194, 0.0124, 0.0056], ["Ge", 0.996, 0.7657, 0.0052], ["Ge", 0.303, 0.4828, 0.9911], ["Ge", 0.4997, 0.2576, 0.0026], ["Ge", 0.7872, 0.9711, 0.9967], ["Ge", 0.5326, 0.7353, 0.0036], ["Ge", 0.7272, 0.5173, 0.9981], ["O", 0.5723, 0.3628, 0.6017], ["O", 0.0727, 0.6609, 0.7256], ["O", 0.8523, 0.4072, 0.5848], ["O", 0.4524, 0.0919, 0.7659], ["O", 0.1856, 0.218, 0.4885], ["O", 0.3853, 0.3525, 0.9849], ["O", 0.7041, 0.4436, 0.8189], ["O", 0.7648, 0.455, 0.9499], ["O", 0.0944, 0.9874, 0.7784], ["O", 0.1908, 0.2748, 0.6885], ["O", 0.3497, 0.3098, 0.8854], ["Zr", 0.2031, 0.7276, 0.675], ["Zr", 0.8478, 0.1967, 0.5753], ["O", 0.8044, 0.9059, 0.654], ["O", 0.9973, 0.2331, 0.7682], ["Zr", 0.5631, 0.1856, 0.6131], ["O", 0.5456, 0.1111, 0.6752], ["Zr", 0.2878, 0.0119, 0.7541], ["O", 0.5195, 0.802, 0.6397], ["Zr", 0.6814, 0.5549, 0.7075], ["O", 0.9838, 0.286, 0.9546], ["O", 0.6127, 0.0827, 0.8662], ["O", 0.0443, 0.0107, 0.4837], ["Zr", 0.3752, 0.9051, 0.9264], ["O", 0.2149, 0.845, 0.7295], ["Zr", 0.0394, 0.9614, 0.8448], ["O", 0.2562, 0.7781, 0.8973], ["Al", 0.008, 0.4052, 0.5743], ["Zr", 0.0906, 0.1148, 0.5279], ["O", 0.4457, 0.8823, 0.8672], ["O", 0.4111, 0.1265, 0.8435], ["O", 0.296, 0.4884, 0.5588], ["Zr", 0.411, 0.4835, 0.8866], ["Al", 0.6128, 0.1709, 0.5105], ["O", 0.4956, 0.6418, 0.8616], ["O", 0.1848, 0.1123, 0.6216], ["O", 0.7413, 0.6704, 0.5989], ["O", 0.1792, 0.059, 0.8564], ["O", 0.7571, 0.6832, 0.807], ["O", 0.8764, 0.0207, 0.8107], ["Zr", 0.3357, 0.7585, 0.8399], ["Al", 0.3175, 0.5138, 0.799], ["O", 0.3243, 0.5302, 0.9386], ["O", 0.9876, 0.3845, 0.7015], ["O", 0.8281, 0.5226, 0.7425], ["O", 0.951, 0.5675, 0.8154], ["O", 0.795, 0.1539, 0.7203], ["O", 0.183, 0.4473, 0.7831], ["O", 0.0494, 0.6198, 0.8864], ["O", 0.6765, 0.6966, 0.4856], ["O", 0.0966, 0.5907, 0.6496], ["Zr", 0.4957, 0.1989, 0.9], ["O", 0.2513, 0.0243, 0.5465], ["O", 0.6591, 0.1416, 0.5625], ["O", 0.2839, 0.0442, 0.6937], ["Zr", 0.8985, 0.7042, 0.8608], ["Zr", 0.4585, 0.4015, 0.551], ["O", 0.6636, 0.0114, 0.7783], ["O", 0.4415, 0.0393, 0.6073], ["Zr", 0.7023, 0.5002, 0.6035], ["Al", 0.1214, 0.2495, 0.6409], ["O", 0.4339, 0.4211, 0.8122], ["O", 0.3654, 0.8957, 0.4594], ["Al", 0.4481, 0.6609, 0.6493], ["O", 0.1123, 0.3107, 0.8606], ["Zr", 0.3178, 0.8471, 0.5273], ["Zr", 0.0801, 0.485, 0.8471], ["O", 0.0054, 0.836, 0.89], ["O", 0.5995, 0.3015, 0.7529], ["Zr", 0.4849, 0.7454, 0.7478], ["Zr", 0.2579, 0.2062, 0.8406], ["Al", 0.3145, 0.1091, 0.5875], ["O", 0.0207, 0.0491, 0.6933], ["O", 0.3338, 0.3935, 0.459], ["O", 0.5639, 0.3896, 0.8917], ["O", 0.7566, 0.2076, 0.494], ["O", 0.9206, 0.4193, 0.8751], ["Zr", 0.9643, 0.2546, 0.8963], ["Zr", 0.7046, 0.7683, 0.6472], ["Zr", 0.939, 0.0786, 0.7539], ["Zr", 0.7392, 0.4274, 0.8903], ["O", 0.2373, 0.7337, 0.4821], ["O", 0.8985, 0.8865, 0.7369], ["Al", 0.9336, 0.9159, 0.682], ["O", 0.742, 0.204, 0.6313], ["O", 0.3095, 0.6145, 0.6305], ["Zr", 0.1341, 0.3121, 0.743], ["Al", 0.16, 0.9898, 0.6621], ["O", 0.7452, 0.011, 0.9452], ["Al", 0.8078, 0.5389, 0.7953], ["O", 0.4644, 0.5478, 0.493], ["O", 0.7855, 0.2377, 0.8905], ["O", 0.3652, 0.8934, 0.7949], ["O", 0.6403, 0.7329, 0.713], ["Zr", 0.9648, 0.558, 0.6924], ["O", 0.2637, 0.5485, 0.8504], ["Zr", 0.7714, 0.8675, 0.7907], ["Zr", 0.0785, 0.8011, 0.7659], ["O", 0.8599, 0.866, 0.4615], ["Zr", 0.5104, 0.9929, 0.8187], ["O", 0.0644, 0.8537, 0.6624], ["O", 0.3918, 0.2434, 0.5824], ["O", 0.2358, 0.1889, 0.7767], ["O", 0.5681, 0.5481, 0.755], ["Zr", 0.1917, 0.5906, 0.5207], ["O", 0.5842, 0.5432, 0.5569], ["O", 0.1628, 0.7882, 0.8194], ["O", 0.8855, 0.3853, 0.4612], ["O", 0.2211, 0.7359, 0.5571], ["O", 0.3601, 0.6557, 0.7847], ["O", 0.5713, 0.2216, 0.9564], ["O", 0.5838, 0.8079, 0.8035], ["O", 0.966, 0.2282, 0.6325], ["O", 0.8927, 0.8642, 0.9816], ["Zr", 0.7714, 0.0398, 0.887], ["Al", 0.6371, 0.7088, 0.8479], ["Zr", 0.8472, 0.2739, 0.6758], ["O", 0.4678, 0.7712, 0.5334], ["O", 0.0029, 0.2723, 0.5461], ["O", 0.0784, 0.5357, 0.4779], ["O", 0.951, 0.0761, 0.8844], ["O", 0.08, 0.7052, 0.9654], ["O", 0.1315, 0.3784, 0.6109], ["O", 0.1274, 0.123, 0.9845], ["O", 0.8243, 0.6532, 0.676], ["O", 0.542, 0.0531, 0.4864], ["Al", 0.5598, 0.654, 0.5177], ["O", 0.6209, 0.6226, 0.9811], ["Al", 0.1136, 0.7417, 0.9148], ["O", 0.5281, 0.2996, 0.5098], ["O", 0.7493, 0.8568, 0.8587], ["Al", 0.5731, 0.4195, 0.7876], ["O", 0.759, 0.4278, 0.6668], ["O", 0.38, 0.688, 0.6985], ["Zr", 0.4305, 0.9508, 0.6633], ["O", 0.58, 0.5761, 0.6519], ["O", 0.4055, 0.075, 0.9278], ["O", 0.9419, 0.0644, 0.5624], ["O", 0.9414, 0.8118, 0.8118], ["Al", 0.1935, 0.5264, 0.607], ["O", 0.4706, 0.9052, 0.7217], ["O", 0.2338, 0.9197, 0.9626], ["O", 0.0751, 0.544, 0.5656], ["O", 0.7458, 0.621, 0.8805], ["O", 0.274, 0.8751, 0.6447], ["Zr", 0.6025, 0.1373, 0.7352], ["O", 0.4848, 0.8139, 0.9601]]}, "definitions": "The barrier for holes is the channel's valence edge less the insulator's, and that for electrons is the insulator's conduction edge less the channel's. By our own rule, the glass's valence edge passes over one filled level for every 20 anions, which in oxides usually puts it 0.2 to 0.7 eV under the highest, and with nitrogen can put it further. Its conduction edge passes over up to as many empty levels that are spread over fewer than ten atoms.", "run_times": ["r²SCAN and HSE06 on the channel's crystal in our DFT code (8 atoms): 44 s on 16 vCPUs (Intel Xeon).", "melt, quench and vibrations of the glass with PET-MAD, 6 runs (114 atoms): 1,701 to 1,749 s each on 4 vCPUs (AMD EPYC).", "r²SCAN relaxation of the glass in our DFT code, 6 runs (114 atoms): 88 to 669 s each on 16 vCPUs (AMD EPYC).", "levels of the glass in our DFT code, once with HSE06 and twice with dielectric-dependent PBE0, 6 runs (114 atoms): 209 to 320 s each on 16 vCPUs (AMD EPYC).", "melt and quench of the insulator on the channel with PET-MAD, 10 runs (235 atoms): 766 to 2,426 s each on 16 vCPUs (AMD EPYC, Intel Xeon).", "r²SCAN relaxation of the stack in our DFT code, 10 runs (235 atoms): 238 to 971 s each on 16 vCPUs (AMD EPYC, Intel Xeon)."]}